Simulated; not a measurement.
{"formula": "Cr5B6", "space_group": "Cmmm", "property": "magnetic moments under pressure", "method": {"name": "r²SCAN, from cells of slightly less and more volume with the shape and atoms relaxed, at 0 K", "program": "dft", "known_error": "In our tests of r²SCAN on three strongly magnetic metals, the net moment's fall with pressure was within 12% of the measured one in two of them, but three times too small in YFe₂, and in 29 crystals whose d ln m/d ln V was 1 or more, another meta-GGA found no magnetic order in half, and typically differed by a factor of two in the rest."}, "notes": ["The remaining notes are on the crystal's structure and ground state.", "r²SCAN puts the magnetic metals Cr, Fe and Co too low in energy beside many of their compounds, so one that has been made can seem unstable, most of all where that element is among its competing phases.", "r²SCAN can give a metal moments that are too large, or that the real one lacks, and can choose the wrong order."], "caution": "Some of these results are doubtful; see the notes after them.", "structure": {"cell": {"a": 2.924, "b": 20.716, "c": 2.948}, "sites": [["Cr", "2a", 0, 0, 0], ["Cr", "4i", 0, 0.3839, 0], ["Cr", "4j", 0, 0.1956, 0.5], ["B", "4i", 0, 0.2745, 0], ["B", "4j", 0, 0.0874, 0.5], ["B", "4j", 0, 0.4588, 0.5]], "relaxed_in": "r²SCAN", "starting_structure": "a calculated one, made by putting other elements into a structure from the Materials Project or the Crystallography Open Database and relaxing it with the learned potential PET-OMat"}, "values": {"log_moment_slope_with_log_volume": 7.63, "hydrostatic_bulk_modulus_GPa": 247}, "ground_state": {"method": "r²SCAN", "program": "dft", "energy_above_hull_meV_per_atom": 13, "magnetic_order": "antiferromagnetic"}, "notes_on_the_results": {"notes": ["With 2% less and more volume (steps of 0.02 in ln V), and the shape and atoms relaxed, in the same magnetic order, the pressure changes by +5.08 and −4.81 GPa, which is a bulk modulus of 247 GPa. Each 1% of volume changes a by 0.30%, b by 0.28% and c by 0.41%.", "The integral of the spin density's size, which is 0.49 μB per atom, changes by −18.20% when squeezed and by +12.32% when stretched, so d ln m/d ln V is 7.63.", "Its elastic constants didn't settle whether the structure is mechanically stable, and these results are for it with its symmetry kept.", "The remaining notes are on the crystal's structure and ground state.", "In its magnetic order, a distortion strains the crystal by up to 0.3%, which is averaged out in the structure that is given."]}, "run_times": {"this_property": ["r²SCAN relaxation in a fixed cell, 9 runs (22 atoms, 504 k-points, spin-polarised): from 38 s (2 steps) to 1.9 min (3 steps) on 16 vCPUs (AMD EPYC), summing to 9.9 min."]}}